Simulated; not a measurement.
{"formula": "LaIrPF", "space_group": "P4/nmm", "property": "Mössbauer parameters", "of": {"nucleus": "193Ir"}, "method": {"name": "r²SCAN", "program": "dft", "known_error": "These runs use's own PAW data, which differ from the ground state's."}, "notes": ["Spin–orbit coupling is left out, which can move the gradients at and beside Ir. In our tests it moved some heavy elements' by next to nothing, and Bi's in Bi₂Se₃ by over half."], "caution": "The crystal's structure or ground state is in some doubt; see the notes after the results.", "values": {"sites": {"Ir": {"isomer_shift_mm_per_s": -0.47, "quadrupole_splitting_mm_per_s": -1.6, "Vzz_1e21_V_per_m2": -10.4, "asymmetry": 0, "Vzz_axis": "along c"}}}, "structure": {"origin_choice": 2, "cell": {"a": 3.949, "c": 8.708}, "sites": [["La", "2c", 0.25, 0.25, 0.3098], ["Ir", "2a", 0.75, 0.25, 0], ["P", "2c", 0.25, 0.25, 0.8458], ["F", "2b", 0.75, 0.25, 0.5]], "relaxed_in": "r²SCAN", "starting_structure": "a calculated one from the Alexandria database"}, "ground_state": {"method": "r²SCAN", "program": "dft", "energy_above_hull_meV_per_atom": 32, "magnetic_order": "none"}, "notes_on_the_results": {"notes": ["The parameters are for atoms at rest. Velocities are for the γ ray of 73 keV. The splitting has the sign of eQVzz, for the ground level's tabulated quadrupole moment Q of +751 mb (Stone, IAEA, INDC(NDS)-0833, 2021).", "By Löwdin's projections in the DFT code, Ir's d orbitals hold 8.01 electrons, and dxy + dx²−y² − (dxz + dyz)/2 − dz² is −0.08, with z along the axis of Vzz. These counts move charge from anions to cations, so they compare only between sites with like neighbours, and to about 0.03 electron. A positive imbalance makes Vzz more positive, but uneven p orbitals, which aren't counted, often outweigh it.", "The isomer shift is against Ir metal, from the density at the nucleus by a straight line that is fitted to the measured shifts of 7 sites. So few sites make the known error itself unsure, and five of them are complex ions, which we calculated in salts of our own choice.", "The remaining notes are on the crystal's structure and ground state.", "The ground state's bands, in r²SCAN, touch or overlap only slightly, and that functional can close a real gap."]}, "run_times": {"this_property": ["r²SCAN single point with electric field gradients (8 atoms, 2,890 k-points): 81 s on 4 vCPUs (Intel Xeon).", "r²SCAN single point with electric field gradients on a coarser k-mesh as a check (8 atoms, 1,280 k-points): 48 s on 4 vCPUs (Intel Xeon).", "r²SCAN single point (8 atoms, 648 k-points): 21 s on 4 vCPUs (Intel Xeon).", "Together these used 10 vCPU-minutes."]}}